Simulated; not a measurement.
{"formula": "CsPaTe2Cl", "space_group": "P2_1/m", "property": "altermagnetism and spin splitting", "method": {"name": "r²SCAN+rVV10", "program": "dft", "known_error": "Its classing of a given order agreed with a second analysis for all 137 antiferromagnets in our tests, so it is as sure as the calculated order and structure."}, "notes": ["These values belong to the calculated collinear order, which may well not be the real one, and another order would have others.", "The values leave out spin–orbit coupling.", "The remaining notes are on the crystal's structure and ground state.", "Few compounds of Pa have been made, so a missing competing phase is likelier than usual.", "A partly filled 5f shell has several states in r²SCAN, and a calculation can end in one that is up to 0.1 eV per atom above the lowest, with another gap and another ranking of the magnetic orders.", "The moments on protactinium are the spins alone, without the orbital moment, which opposes the spin and is usually as large or larger. The real moments on protactinium, and their order, may be quite different, or they may vanish.", "r²SCAN puts the filled 5f levels of protactinium too high and the empty ones too low, so the real gap may be much wider than r²SCAN's.", "With spin–orbit coupling a gap in r²SCAN+rVV10 is usually too narrow, so it needn't be nearer the real one than the gap without.", "r²SCAN+rVV10 can choose the wrong magnetic order, or give one to a crystal that really has none."], "caution": "The crystal's structure or ground state is in some doubt; see the notes after the results.", "structure": {"cell": {"a": 9.495, "b": 4.522, "c": 9.856, "beta": 110.02}, "sites": [["Cs", "2e", 0.1798, 0.25, 0.2835], ["Pa", "2e", 0.3481, 0.25, 0.8026], ["Te", "2e", 0.6064, 0.25, 0.3825], ["Te", "2e", 0.6949, 0.25, 0.9904], ["Cl", "2e", 0.0597, 0.25, 0.6607]], "relaxed_in": "r²SCAN+rVV10", "starting_structure": "a calculated one from the Alexandria database"}, "values": {"is_altermagnet": false, "largest_spin_moment_within_a_sphere_μB": 0.96}, "ground_state": {"method": "r²SCAN+rVV10", "program": "dft", "energy_above_hull_meV_per_atom": 22, "magnetic_order": "antiferromagnetic"}, "notes_on_the_results": {"notes": ["In the calculated order, spins are opposed in all of the Pa–Pa pairs at 4.52 Å and in half at 4.57 Å. The real crystal's pattern can be another.", "It isn't an altermagnet, since a translation takes one spin's atoms to the other's, which makes the two spins' bands the same at every k-point. None of the orders that were searched is one.", "The remaining notes are on the crystal's structure and ground state.", "The crystal's relaxation moved far from the starting structure."]}}